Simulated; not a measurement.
{"formula": "BaNiSn2Ge", "space_group": "I4mm", "property": "surface energy and work function", "of": {"face": "(0 0 1)", "terminations": ["Ba, with Ge at 0.79 Å beneath it as cut", "Ni, with 2 Sn at 1.13 Å beneath it as cut"]}, "method": {"name": "r²SCAN on a slab", "program": "dft", "known_error": "In our r²SCAN tests, work functions were 0.2 eV too low on average and up to 0.7 (37 faces of 16 crystals), and five elements' mean surface energies within 21% of measurement; compounds' are untested."}, "notes": ["The slab has no spin, so any moment that Ni would take up at the face is left out.", "The surface stress is rough: in our test on one face of a metal, it went from 0.8 to 1.9 N/m with the mesh and the thickness.", "The cut breaks 18.1 Ba–Ni (3.68 Å), 18.1 Ba–Sn (3.59 Å) and 4.5 Ni–Ge (2.38 Å) bonds per nm², for the two new faces together.", "The slab's two sides differ, so its energy and stress are their means, and any pair of numbers is in the order of the terminations.", "The slab is bare and stoichiometric. A learned potential (PET-OMat) chose its cut and starting positions, from which r²SCAN relaxed it, with its middle held. A reconstruction may have been missed, and no other thickness was tried.", "The values leave out spin–orbit coupling."], "structure": {"cell": {"a": 4.701, "c": 10.723}, "sites": [["Ba", "2a", 0, 0, 0], ["Ni", "2a", 0, 0, 0.3521], ["Sn", "4b", 0, 0.5, 0.2469], ["Ge", "2a", 0, 0, 0.5737]], "relaxed_in": "r²SCAN", "starting_structure": "a calculated one from the Open Quantum Materials Database", "slab": {"atoms": 15, "thickness_A": 16.1, "surface_cell": {"a": 4.7, "b": 4.7, "gamma": 90.0}}}, "values": {"mean_surface_energy_J_per_m2": 0.83, "work_function_eV": [1.93, 4.5], "mean_tensile_surface_stress_averaged_over_directions_N_per_m": -0.1, "outer_atoms_move_out_from_slab_middle_A": [{"Ba": -0.06}, {"Ni": -0.32}]}, "ground_state": {"method": "r²SCAN", "program": "dft", "energy_above_hull_meV_per_atom": 48, "magnetic_order": "none"}, "notes_on_the_results": {"notes": ["Another cut of this face gives 0.93 J/m², as the mean of its two sides."]}, "run_times": {"this_property": ["The learned potential PET-OMat, first guess at the structure, which DFT may not use (5 atoms): 9 s on 4 vCPUs (AMD EPYC).", "The learned potential PET-OMat, screening and relaxations of candidate slabs, 3 runs (at most 112 atoms): from 39 s (1 face) to 2.4 min (12 faces) on 16 vCPUs (AMD EPYC), summing to 3.7 min.", "r²SCAN relaxation in a fixed cell, 5 runs (cell with vacuum): from 29 s (15 atoms, 64 k-points, 4 steps) to 2.4 min (40 atoms, 24 k-points, 5 steps) on 16 vCPUs (Intel Xeon), summing to 7.5 min.", "r²SCAN single point, 6 runs: from 46 s (10 atoms, 1,053 k-points) to 2.2 min (40 atoms, 54 k-points, cell with vacuum) on 16 vCPUs (Intel Xeon), summing to 9.5 min.", "r²SCAN single point, 4 runs: from 97 s (5 atoms, 1,872 k-points) to 3.0 min (5 atoms, 1,863 k-points) on 4 vCPUs (Intel Xeon), summing to 8.2 min.", "Together these used 6.1 vCPU-hours.", "These runs were for 5 cuts of its faces together."]}}